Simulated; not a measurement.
{"formula": "Zn2SiTe4", "space_group": "I-42m", "property": "Seebeck coefficient against doping and temperature", "of": {"carriers": "holes"}, "method": {"name": "Boltzmann equation at a constant relaxation time, on HSE06's bands with spin–orbit coupling, as our own script fitted them to its levels and r²SCAN's", "program": "The DFT code and BoltzTraP2 26.3.1", "known_error": "In our only tests with gaps over 1 eV in r²SCAN, on three oxides and TiCoSb, whose gaps reach 2.2 eV, it fell short of all 14 measured coefficients, typically by a third."}, "notes": ["BoltzTraP2 interpolated the bands from 228 k-points that symmetry leaves distinct, and misses further points near the edges by about 1 meV.", "Each mass is that of one parabolic band with as many holes and the same conductivity or Seebeck coefficient.", "The values without an axis are for grains of all orientations side by side.", "While one sign of carrier conducts, the coefficient depends on how the relaxation time changes with energy, and not on its length. The second set of values has scattering in proportion to the density of states, which in doped crystals missed measurements by more, nearly always falling short, and sometimes had the wrong sign.", "The highest power factor is sought among the dopings of 10¹⁷ to 10²¹ per cm³ that give the coefficient the carriers' own sign, and leave the Fermi level within 0.5 eV of the gap.", "Doping only moves the Fermi level in the static crystal's bands, which is crude at 10²¹ per cm³. Phonon drag and polarons are left out, and whether the crystal can be so doped or so heated isn't calculated.", "The remaining notes are on the crystal's structure and ground state.", "The gap in r²SCAN+rVV10 is typically 20 to 30% too narrow, by our tests.", "With spin–orbit coupling a gap in r²SCAN+rVV10 is usually too narrow, so it needn't be nearer the real one than the gap without."], "caution": "Some of these results are doubtful; see the notes after them.", "structure": {"cell": {"a": 6.09, "c": 11.241}, "sites": [["Zn", "4d", 0, 0.5, 0.25], ["Si", "2a", 0, 0, 0], ["Te", "8i", 0.2474, 0.2474, 0.3856]], "relaxed_in": "r²SCAN+rVV10", "starting_structure": "a calculated one, made by putting other elements into a structure from the Materials Project or the Crystallography Open Database and relaxing it with the learned potential PET-OMat"}, "values": {"net_doping_per_cm3": [1e+18, 1e+19, 1e+20, 1e+21], "seebeck_coefficient_microvolt_per_K": {"300 K": [516, 320, 141, 41], "600 K": [611, 414, 224, 82], "900 K": [670, 473, 279, 115]}, "seebeck_coefficient_with_scattering_by_density_of_states_microvolt_per_K": {"300 K": [466, 271, 98, 11], "600 K": [552, 355, 166, 25], "900 K": [603, 406, 212, 47]}, "seebeck_coefficient_by_axis_microvolt_per_K": {"a": {"300 K": [516, 319, 140, 40], "600 K": [610, 413, 223, 78], "900 K": [667, 469, 275, 108]}, "c": {"300 K": [517, 320, 141, 44], "600 K": [613, 416, 226, 90], "900 K": [678, 480, 287, 129]}}, "conductivity_over_relaxation_time_1e18_per_ohm_m_s": {"300 K": [0.043, 0.43, 4.2, 36], "600 K": [0.041, 0.41, 4.0, 34], "900 K": [0.037, 0.37, 3.6, 30]}, "conductivity_over_relaxation_time_by_axis_1e18_per_ohm_m_s": {"a": {"300 K": [0.044, 0.44, 4.3, 36], "600 K": [0.041, 0.41, 4.0, 33], "900 K": [0.037, 0.37, 3.6, 29]}, "c": {"300 K": [0.042, 0.42, 4.2, 36], "600 K": [0.04, 0.4, 4.0, 34], "900 K": [0.037, 0.37, 3.7, 32]}}, "undoped_seebeck_coefficient_microvolt_per_K": {"900 K": 5}, "undoped_seebeck_coefficient_with_scattering_by_density_of_states_microvolt_per_K": {"900 K": -485}, "undoped_seebeck_coefficient_by_axis_microvolt_per_K": {"a": {"900 K": -14}, "c": {"900 K": 44}}, "undoped_conductivity_over_relaxation_time_1e18_per_ohm_m_s": {"900 K": 0.00017}, "undoped_conductivity_over_relaxation_time_by_axis_1e18_per_ohm_m_s": {"a": {"900 K": 0.00017}, "c": {"900 K": 0.00016}}, "undoped_carriers_of_each_sign_per_cm3": {"900 K": 2200000000000000.0}, "fermi_level_below_the_valence_band_top_eV": {"300 K": [-0.09, -0.03, 0.05, 0.26], "600 K": [-0.24, -0.12, 0.02, 0.24], "900 K": [-0.41, -0.23, -0.04, 0.21]}, "conductivity_mass_in_electron_masses": {"300 K": [0.65, 0.65, 0.66, 0.79], "600 K": [0.69, 0.69, 0.7, 0.84], "900 K": [0.76, 0.76, 0.78, 0.93]}, "seebeck_mass_in_electron_masses": {"300 K": [1.2, 1.2, 1.2, 1.4], "600 K": [1.2, 1.2, 1.3, 1.4], "900 K": [1.3, 1.3, 1.3, 1.4]}, "highest_power_factor_over_relaxation_time_1e10_W_per_m_K2_s": {"300 K": 8.4, "600 K": 25, "900 K": 42}, "doping_at_that_power_factor_per_cm3": {"300 K": 1e+20, "600 K": 4e+20, "900 K": 6e+20}, "seebeck_coefficient_at_that_power_factor_microvolt_per_K": {"300 K": 126, "600 K": 126, "900 K": 146}, "gap_of_these_bands_eV": 1.69}, "ground_state": {"method": "r²SCAN+rVV10", "program": "dft", "energy_above_hull_meV_per_atom": 13, "magnetic_order": "none"}, "notes_on_the_results": {"notes": ["The bands are r²SCAN's, corrected by a fit to HSE06's own levels at 53 k-points. Near the edges the fit misses a point that is left out of it by about 2 meV, on average.", "The bands have a gap of 1.69 eV, against a gap of 1.31 eV in r²SCAN with spin–orbit coupling.", "Within 0.3 eV of their top, the valence bands have maxima at Γ (one valley, shared by 2 bands).", "The undoped values hang on the gap, and the coefficient above all on the assumption that electrons and holes have the same relaxation time. At 900 K the two sets disagree even in its sign, so the bands alone don't settle it. At 900 K they hold only for a perfect crystal, since a real one's defects can outnumber so few carriers. At 900 K the coefficient can be tens of μV/K off, since the sums count no state over 18 kT from the Fermi level. At 300 and 600 K the gap is too wide for the sums to give them."]}, "run_times": {"this_property": ["r²SCAN single point, 2 runs (7 atoms): 8 s (75 k-points) and 15 s (200 k-points) on 4 vCPUs (AMD EPYC).", "r²SCAN single point with band energies, 3 runs (7 atoms, 75 k-points): from 13 s (bands at 38 k-points) to 18 s (bands at 49 k-points) on 4 vCPUs (AMD EPYC), summing to 44 s.", "r²SCAN+SOC single point with band energies, 4 runs (7 atoms, 75 k-points): from 11 s (bands at 20 k-points) to 29 s (bands at 119 k-points) on 16 vCPUs (AMD EPYC), summing to 80 s.", "r²SCAN+SOC single point with band energies, 4 runs (7 atoms, 75 k-points): from 18 s to 23 s (both of those: bands at 4 k-points) on 4 vCPUs (AMD EPYC), summing to 81 s.", "Gaussian-process model of a hybrid's correction to the bands, 3 runs: 1 to 2 s each on 4 vCPUs (Intel Xeon), summing to 5 s.", "HSE06+SOC single point with band energies, 2 runs (7 atoms, 16 k-points, light settings): 2.2 min (bands at 20 k-points) and 2.5 min (bands at 28 k-points) on 16 vCPUs (AMD EPYC).", "BoltzTraP2, band interpolation and Boltzmann transport (7 atoms, 14 bands, 228 irreducible k-points): 9 s on 4 vCPUs (Intel Xeon).", "BoltzTraP2, band interpolation and search for valleys (7 atoms, 14 bands, 228 irreducible k-points): 8 s on 4 vCPUs (Intel Xeon).", "Together these used 1.8 vCPU-hours."]}}